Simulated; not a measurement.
{"case": "Si in place of Al or Ga at the interface of AlAs on GaAs(001)", "method": "The results below are calculated by density functional theory, and not measured. Each follows the name of its functional. The learned potential PET-MAD relaxed 72 starting structures. From its lowest and displacements of the best, r²SCAN in our DFT code (PAW, 500 eV, Gaussian smearing of 0.1 eV) relaxed 18 to 0.02 eV/Å on a shifted 3×3 k-mesh, and gave the listed sites' values on 7×7. The cell keeps the clean superlattice's size. HSE06, also in our DFT code, ran on the whole cell at r²SCAN's structures. Its value is its difference from r²SCAN on 2×2, added to r²SCAN's. Taking that on 2×2 with another shift instead moves the energies and shifts that are given by up to 0.03 eV. Band edges are the bulk crystal's in the same functional, placed in the cell by the potential at its atoms. For the lower density, only each region's lowest site, and any undistorted rival of a distorted one, were relaxed again by r²SCAN in a wider cell, with spin where they had it and values on 4×4. The meshes leave a change of under about 0.03 eV between the densities unresolved. A site has spin only where a moment is given. Nothing has spin–orbit coupling.", "check_against_measurements": "Eight partition energies, of B, P and As between Si or Ge and SiGe and of Be and Zn at junctions on GaAs and InP, were compared with values worked out from measured concentrations, after scaling to the measured alloy where that differed. r²SCAN had the preferred side right in all eight and missed them by 0.05 eV (root mean square), and HSE06 by 0.07 eV, against 0.12 eV for guessing no preference. Arsenic was tested only against Ge, and the values on Si are means over two ordered alloys, of which that with 25% Ge gave P no preference. No measurement tested the segregation energies to the interface itself, the shifts, the offsets, any interstitial, any other dopant or host, or any other sort of junction.", "numerical_checks": "In 13 cases at such junctions, r²SCAN single points in VASP came within 0.02 eV of our DFT code's for one segregation energy each and any shift, and a finer k-mesh moved those by up to 0.02 eV. A longer search found no lower site for that energy. In eight more, with Li, Na, Cu, Br, Tl, Pb, Sc and Cd, r²SCAN in VASP came within 0.03 eV.", "limits": "This is one ordered interface at 0 K, with one dopant atom in each cell. It has no steps, dislocations, vacancies, clusters or second phases, which can dominate a real sample, and nothing tests whether so much of the dopant would dissolve.", "interface": "Calculated figures here are r²SCAN's, unless another method is named. The cell is a coherent (001) superlattice of 28 Å of GaAs and 28 Å of AlAs, in the zinc-blende structure, at r²SCAN's lattice constant of GaAs (a = 5.667 Å). The AlAs is compressed by 0.2% in the plane. The two crystals share a plane of As at each interface, which is counted with the crystal below it. The atoms and the period were relaxed in r²SCAN from the ideal lattice's sites. No intermixed or stepped interface was tried, and there are no dislocations.", "definitions": "The segregation energy is that of the cell with Si on the lowest site found at the interface, less that with it on the lowest found in one side's interior, both in place of Al or Ga. It is negative where the dopant prefers the interface, which reaches from about 4.5 Å under the boundary to 3.6 Å over it. The boundary is the height at which GaAs, below, meets AlAs. The energies in sites count from that lowest site at the interface. Every cell is neutral and has one dopant, so in an interior too the dopants form a sheet. Its carriers can pass to the other side, 1 to 2 nm away, so that reference isn't a bulk crystal's at a set Fermi level. The shift is the rise that the dopant gives to the bands of AlAs against those of GaAs, from the electrostatic potential at each side's deep atoms, followed along its slope to the boundary. Only one of the cell's two interfaces is doped. An offset is the edge of AlAs less that of GaAs. Sites that replace different atoms are compared at the chemical potentials that the crystals GaAs and AlAs set. It wasn't tried in place of As or as an interstitial, where it may lie lower.", "dopant_density_in_1e14_per_cm2": 1.56, "segregation_energy_eV": {"from the interior of GaAs": {"r2SCAN": 0.02, "HSE06": 0.0}, "from the interior of AlAs": {"r2SCAN": -0.03, "HSE06": -0.01}}, "band_offset_shift_eV": {"r2SCAN": null, "HSE06": null}, "lowest_site_at_the_interface": {"relaxed_in": "r2SCAN", "place": "the second atomic layer of GaAs", "sort": "in place of Ga", "height_over_the_boundary_A": -1.4, "neighbours": "4 As at 2.43 Å", "replaces_atom": 73}, "partition_energy_eV": {"inside AlAs less inside GaAs": {"r2SCAN": 0.05, "HSE06": 0.02}}, "band_offsets_eV": {"r2SCAN": {"clean": {"valence": -0.5, "conduction": 0.34}}, "HSE06": {"clean": {"valence": -0.5, "conduction": 0.22}}}, "at_a_lower_density_in_r2SCAN": {"dopant_density_in_1e14_per_cm2": 0.78, "segregation_energy_eV": {"from the interior of GaAs": 0.06, "from the interior of AlAs": -0.05}, "band_offset_shift_eV": null, "neighbours_at_the_interface": "4 As at 2.40 Å"}, "sites": [{"relaxed_in": "r2SCAN", "place": "the interior of GaAs", "sort": "in place of Ga", "height_over_the_boundary_A": -15.6, "neighbours": "4 As at 2.44 Å", "replaces_atom": 33, "counts_as_the_interface": false, "energy_eV": {"r2SCAN": -0.02, "HSE06": 0.0}}, {"relaxed_in": "r2SCAN", "place": "the eighth atomic layer of GaAs", "sort": "in place of Ga", "height_over_the_boundary_A": -9.9, "neighbours": "4 As at 2.43 to 2.44 Å", "replaces_atom": 49, "counts_as_the_interface": false, "energy_eV": {"r2SCAN": -0.02}}, {"relaxed_in": "r2SCAN", "place": "the fourth atomic layer of GaAs", "sort": "in place of Ga", "height_over_the_boundary_A": -4.2, "neighbours": "4 As at 2.42 to 2.43 Å", "replaces_atom": 65, "counts_as_the_interface": true, "energy_eV": {"r2SCAN": 0.01, "HSE06": 0.01}, "band_offset_shift_eV": {"r2SCAN": null, "HSE06": null}}, {"relaxed_in": "r2SCAN", "place": "the second atomic layer of GaAs", "sort": "in place of Ga", "height_over_the_boundary_A": -1.4, "neighbours": "4 As at 2.43 Å", "replaces_atom": 73, "counts_as_the_interface": true, "energy_eV": {"r2SCAN": 0.0, "HSE06": 0.0}, "band_offset_shift_eV": {"r2SCAN": null, "HSE06": null}}, {"relaxed_in": "r2SCAN", "place": "the first atomic layer of AlAs", "sort": "in place of Al", "height_over_the_boundary_A": 1.4, "neighbours": "4 As at 2.44 Å", "replaces_atom": 81, "counts_as_the_interface": true, "energy_eV": {"r2SCAN": 0.02}, "band_offset_shift_eV": {"r2SCAN": null}}, {"relaxed_in": "r2SCAN", "place": "the interior of AlAs", "sort": "in place of Al", "height_over_the_boundary_A": 12.8, "neighbours": "4 As at 2.43 to 2.44 Å", "replaces_atom": 113, "counts_as_the_interface": false, "energy_eV": {"r2SCAN": 0.03, "HSE06": 0.01}}], "change_in_an_electrons_potential_energy": {"about": "In r²SCAN, with the dopant on that lowest site: the median over the other atoms in slices of 4 Å, against the deep atoms of GaAs.", "height_over_the_boundary_A": [-25, -22, -18, -14, -10, -6, -2, 1, 6, 10, 14, 18, 22, 26, 28], "eV": [0.06, 0.05, 0.03, 0.0, -0.05, -0.16, -0.21, -0.19, -0.06, 0.02, 0.05, 0.07, 0.07, 0.07, 0.06]}, "why_null": ["For r²SCAN's shift, HSE06's shift, the lower density's shift and a shift in sites: the doped cell has a partly filled band or bent bands, so that the shift depends on where it's read."], "structures": {"about": "Cartesian positions in Å, both relaxed in r²SCAN. The doped one has the lowest site at the interface, and began from PET-MAD's relaxed structure. Atoms count from 1.", "cell": [[8.0147, 0.0, 0.0], [0.0, 8.0147, 0.0], [0.0, 0.0, 56.7718]], "boundary_z": 27.62, "clean": ["Ga -0.001 -0.002 0.704", "Ga -0.001 4.006 0.704", "Ga 4.006 -0.002 0.704", "Ga 4.007 4.006 0.704", "As 2.003 -0.002 2.121", "As 2.003 4.005 2.121", "As 6.010 -0.002 2.120", "As 6.010 4.005 2.121", "Ga 2.002 2.001 3.537", "Ga 2.002 6.009 3.536", "Ga 6.009 2.002 3.537", "Ga 6.010 6.009 3.536", "As -0.002 2.002 4.952", "As -0.002 6.009 4.953", "As 4.005 2.003 4.953", "As 4.006 6.010 4.952", "Ga -0.002 -0.002 6.369", "Ga -0.003 4.005 6.369", "Ga 4.004 -0.001 6.369", "Ga 4.004 4.007 6.369", "As 2.001 0.000 7.786", "As 2.001 4.007 7.786", "As 6.008 0.000 7.785", "As 6.008 4.008 7.785", "Ga 1.999 2.004 9.203", "Ga 2.000 6.011 9.202", "Ga 6.006 2.004 9.202", "Ga 6.007 6.011 9.202", "As -0.005 2.006 10.618", "As -0.004 6.013 10.618", "As 4.003 2.006 10.619", "As 4.004 6.014 10.618", "Ga -0.006 0.002 12.034", "Ga -0.006 4.010 12.035", "Ga 4.001 0.003 12.035", "Ga 4.001 4.011 12.035", "As 1.997 0.006 13.452", "As 1.998 4.013 13.452", "As 6.005 0.006 13.451", "As 6.005 4.013 13.451", "Ga 1.996 2.009 14.869", "Ga 1.997 6.017 14.868", "Ga 6.003 2.010 14.867", "Ga 6.005 6.017 14.868", "As -0.009 2.012 16.284", "As -0.007 6.018 16.284", "As 4.000 2.010 16.284", "As 4.001 6.019 16.284", "Ga -0.007 0.007 17.700", "Ga -0.007 4.015 17.701", "Ga 4.000 0.007 17.702", "Ga 4.000 4.014 17.700", "As 1.996 0.008 19.118", "As 1.997 4.015 19.118", "As 6.005 0.008 19.117", "As 6.003 4.016 19.117", "Ga 1.999 2.011 20.534", "Ga 1.999 6.019 20.534", "Ga 6.005 2.012 20.533", "Ga 6.006 6.020 20.534", "As -0.005 2.010 21.950", "As -0.005 6.018 21.950", "As 4.003 2.010 21.950", "As 4.003 6.017 21.951", "Ga -0.002 0.006 23.367", "Ga -0.002 4.014 23.366", "Ga 4.005 0.006 23.367", "Ga 4.005 4.013 23.367", "As 2.002 0.004 24.782", "As 2.001 4.011 24.782", "As 6.009 0.003 24.782", "As 6.009 4.012 24.782", "Ga 2.006 2.007 26.199", "Ga 2.006 6.014 26.198", "Ga 6.014 2.007 26.198", "Ga 6.013 6.014 26.199", "As 0.002 2.005 27.621", "As 0.003 6.012 27.620", "As 4.010 2.005 27.621", "As 4.009 6.013 27.621", "Al 0.005 0.001 29.037", "Al 0.005 4.009 29.037", "Al 4.012 0.001 29.038", "Al 4.012 4.008 29.037", "As 2.008 -0.002 30.459", "As 2.008 4.005 30.459", "As 6.016 -0.002 30.459", "As 6.016 4.006 30.459", "Al 2.010 2.001 31.881", "Al 2.010 6.008 31.881", "Al 6.017 2.002 31.881", "Al 6.017 6.009 31.881", "As 0.006 2.000 33.304", "As 0.006 6.007 33.303", "As 4.014 1.999 33.304", "As 4.014 6.007 33.304", "Al 0.007 -0.004 34.725", "Al 0.006 4.004 34.726", "Al 4.014 -0.004 34.726", "Al 4.013 4.003 34.726", "As 2.010 -0.005 36.148", "As 2.010 4.002 36.148", "As 6.018 -0.005 36.148", "As 6.017 4.002 36.148", "Al 2.009 1.999 37.570", "Al 2.009 6.006 37.570", "Al 6.017 1.998 37.570", "Al 6.016 6.006 37.570", "As 0.005 1.999 38.992", "As 0.005 6.006 38.992", "As 4.013 1.999 38.992", "As 4.012 6.006 38.992", "Al 0.003 -0.005 40.415", "Al 0.003 4.003 40.414", "Al 4.011 -0.005 40.414", "Al 4.011 4.002 40.414", "As 2.007 -0.004 41.837", "As 2.007 4.003 41.836", "As 6.014 -0.004 41.837", "As 6.014 4.003 41.836", "Al 2.005 1.999 43.259", "Al 2.005 6.006 43.259", "Al 6.012 2.000 43.259", "Al 6.012 6.007 43.259", "As 0.001 2.001 44.681", "As 0.001 6.008 44.681", "As 4.009 2.000 44.681", "As 4.009 6.008 44.681", "Al -0.001 -0.003 46.103", "Al -0.001 4.005 46.103", "Al 4.007 -0.003 46.103", "Al 4.007 4.004 46.103", "As 2.002 -0.001 47.525", "As 2.003 4.005 47.525", "As 6.011 -0.002 47.526", "As 6.010 4.006 47.525", "Al 2.002 2.002 48.948", "Al 2.002 6.009 48.947", "Al 6.009 2.002 48.948", "Al 6.010 6.010 48.948", "As -0.002 2.003 50.370", "As -0.001 6.010 50.370", "As 4.006 2.003 50.370", "As 4.006 6.010 50.370", "Al -0.001 -0.001 51.793", "Al -0.001 4.007 51.792", "Al 4.006 -0.001 51.792", "Al 4.006 4.007 51.792", "As 2.002 -0.001 53.215", "As 2.002 4.007 53.215", "As 6.009 -0.001 53.215", "As 6.010 4.006 53.215", "Al 2.002 2.003 54.637", "Al 2.002 6.010 54.637", "Al 6.010 2.003 54.637", "Al 6.010 6.010 54.637", "As -0.002 2.002 56.054", "As -0.001 6.009 56.054", "As 4.006 2.002 56.054", "As 4.006 6.010 56.054"], "doped": ["Ga -0.004 0.004 0.695", "Ga -0.004 4.012 0.695", "Ga 4.003 0.004 0.695", "Ga 4.003 4.012 0.695", "As 2.000 0.004 2.113", "As 2.000 4.011 2.113", "As 6.007 0.004 2.113", "As 6.007 4.011 2.113", "Ga 2.000 2.007 3.527", "Ga 2.000 6.015 3.528", "Ga 6.007 2.007 3.527", "Ga 6.007 6.015 3.528", "As -0.003 2.007 4.946", "As -0.003 6.014 4.946", "As 4.004 2.007 4.946", "As 4.004 6.014 4.946", "Ga -0.003 0.004 6.361", "Ga -0.003 4.011 6.361", "Ga 4.004 0.004 6.361", "Ga 4.004 4.011 6.361", "As 2.000 0.004 7.780", "As 2.000 4.010 7.780", "As 6.008 0.004 7.779", "As 6.008 4.010 7.779", "Ga 2.001 2.007 9.196", "Ga 2.001 6.014 9.195", "Ga 6.008 2.007 9.196", "Ga 6.008 6.014 9.194", "As -0.003 2.006 10.615", "As -0.004 6.014 10.612", "As 4.004 2.006 10.615", "As 4.005 6.014 10.612", "Ga -0.003 0.002 12.029", "Ga -0.003 4.011 12.029", "Ga 4.005 0.002 12.029", "Ga 4.005 4.011 12.029", "As 2.001 0.001 13.447", "As 2.001 4.011 13.447", "As 6.008 0.002 13.449", "As 6.008 4.010 13.449", "Ga 2.001 2.006 14.859", "Ga 2.001 6.014 14.865", "Ga 6.008 2.006 14.863", "Ga 6.009 6.013 14.865", "As -0.001 2.006 16.280", "As -0.003 6.013 16.285", "As 4.004 2.006 16.280", "As 4.005 6.013 16.285", "Ga -0.004 0.004 17.697", "Ga -0.004 4.007 17.697", "Ga 4.006 0.004 17.697", "Ga 4.007 4.008 17.697", "As 2.001 0.000 19.118", "As 2.002 4.011 19.118", "As 6.009 0.002 19.119", "As 6.009 4.010 19.119", "Ga 2.002 2.005 20.526", "Ga 2.001 6.013 20.532", "Ga 6.009 2.006 20.526", "Ga 6.009 6.014 20.540", "As 0.000 2.006 21.950", "As 0.009 6.013 21.966", "As 4.004 2.006 21.950", "As 3.993 6.013 21.966", "Ga -0.006 0.010 23.366", "Ga -0.005 4.003 23.367", "Ga 4.008 0.009 23.366", "Ga 4.008 4.003 23.366", "As 2.001 0.010 24.811", "As 2.002 4.004 24.811", "As 6.008 -0.006 24.782", "As 6.009 4.019 24.782", "Si 2.000 2.007 26.200", "Ga 2.000 6.015 26.236", "Ga 6.008 2.007 26.165", "Ga 6.007 6.014 26.208", "As 0.018 2.006 27.607", "As -0.009 6.014 27.628", "As 3.983 2.007 27.608", "As 4.009 6.014 27.628", "Al 0.009 -0.004 29.049", "Al 0.009 4.017 29.049", "Al 3.992 -0.004 29.050", "Al 3.991 4.017 29.049", "As 2.000 0.005 30.470", "As 2.000 4.010 30.470", "As 6.008 0.015 30.445", "As 6.008 3.999 30.444", "Al 2.000 2.008 31.899", "Al 2.000 6.015 31.898", "Al 6.007 2.008 31.888", "Al 6.008 6.014 31.876", "As -0.007 2.008 33.306", "As -0.009 6.015 33.302", "As 4.007 2.008 33.305", "As 4.009 6.015 33.301", "Al -0.005 0.003 34.730", "Al -0.005 4.013 34.730", "Al 4.005 0.003 34.730", "Al 4.005 4.013 34.730", "As 2.000 0.004 36.146", "As 2.000 4.012 36.147", "As 6.007 0.004 36.148", "As 6.007 4.012 36.148", "Al 2.000 2.008 37.572", "Al 2.000 6.015 37.572", "Al 6.007 2.008 37.572", "Al 6.007 6.015 37.573", "As -0.004 2.008 38.991", "As -0.004 6.016 38.991", "As 4.003 2.008 38.991", "As 4.003 6.016 38.991", "Al -0.004 0.005 40.414", "Al -0.004 4.012 40.413", "Al 4.004 0.005 40.414", "Al 4.003 4.012 40.414", "As 2.000 0.005 41.834", "As 2.000 4.012 41.834", "As 6.007 0.005 41.835", "As 6.007 4.012 41.834", "Al 2.000 2.008 43.256", "Al 2.000 6.016 43.256", "Al 6.007 2.008 43.256", "Al 6.007 6.016 43.256", "As -0.004 2.008 44.678", "As -0.004 6.016 44.678", "As 4.003 2.008 44.678", "As 4.003 6.016 44.678", "Al -0.004 0.005 46.099", "Al -0.004 4.012 46.099", "Al 4.003 0.005 46.099", "Al 4.003 4.012 46.099", "As 2.000 0.005 47.521", "As 2.000 4.012 47.521", "As 6.007 0.005 47.521", "As 6.007 4.012 47.521", "Al 2.000 2.008 48.942", "Al 2.000 6.016 48.942", "Al 6.007 2.008 48.942", "Al 6.007 6.016 48.942", "As -0.004 2.008 50.364", "As -0.004 6.016 50.364", "As 4.003 2.008 50.364", "As 4.003 6.016 50.364", "Al -0.004 0.005 51.785", "Al -0.004 4.012 51.785", "Al 4.003 0.005 51.785", "Al 4.003 4.012 51.785", "As 2.000 0.005 53.208", "As 2.000 4.012 53.208", "As 6.007 0.005 53.208", "As 6.007 4.012 53.208", "Al 2.000 2.008 54.628", "Al 2.000 6.016 54.628", "Al 6.007 2.008 54.628", "Al 6.007 6.016 54.628", "As -0.004 2.008 56.046", "As -0.004 6.015 56.046", "As 4.003 2.008 56.046", "As 4.003 6.015 56.046"]}, "run_times": ["r²SCAN relaxation in our DFT code, 19 runs (160 atoms): 205 to 924 s each on 16 vCPUs (AMD EPYC).", "search of the dopant's sites with the learned potential PET-MAD (160 atoms): 204 s on 16 vCPUs (AMD EPYC).", "r²SCAN single point in our DFT code, 14 runs (2 to 160 atoms): 5 to 405 s each on 16 vCPUs (AMD EPYC).", "run in our DFT code that needed a larger machine, 4 runs (160 atoms): 375 to 546 s each on 16 vCPUs (AMD EPYC).", "r²SCAN single point in our DFT code, 8 runs (160 to 320 atoms): 160 to 1,010 s each on 60 vCPUs (AMD EPYC, Intel Xeon).", "r²SCAN single point in our DFT code, 7 runs (160 atoms): 327 to 397 s each on 32 vCPUs (AMD EPYC).", "HSE06 single point in our DFT code (160 atoms): 223 s on 60 vCPUs (Intel Xeon).", "HSE06 single point in our DFT code, 9 runs (160 atoms): 149 to 249 s each on 32 vCPUs (AMD EPYC).", "HSE06 single point in our DFT code, 2 runs (2 atoms): 8 to 9 s each on 16 vCPUs (AMD EPYC).", "r²SCAN relaxation in our DFT code, 4 runs (320 atoms): 137 to 309 s each on 32 vCPUs (AMD EPYC).", "r²SCAN band edges of a bulk crystal in our DFT code, 4 runs (2 atoms): 2 to 7 s each on 16 vCPUs (AMD EPYC).", "HSE06 band edges of a bulk crystal in our DFT code, 2 runs (2 atoms): 8 to 9 s each on 16 vCPUs (AMD EPYC)."]}